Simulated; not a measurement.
{"formula": "LaTl", "space_group": "Pm-3m", "property": "phonon-limited electrical resistivity", "method": {"name": "Harmonic phonons and their coupling to the electrons by linear response in PBEsol, with spin–orbit coupling, and then the Boltzmann equation, whose result our own script scales to the converged plasma energy", "program": "dft", "known_error": "In our tests on 16 heavy metals it gave 0.6 to 1.3 times the measured resistivities, and typically 0.85 times."}, "notes": ["The mesh of phonons stands for a supercell 14 Å wide. The electrons' smearing of 0.4 eV, with which the phonons were calculated, can hide a weak charge-density wave. For the sums over the Fermi surface, the phonons and their coupling were interpolated onto a much denser mesh.", "The wire is a square one along an edge of the cubic cell, whose walls scatter every electron diffusely. Wires in other directions may differ: in our two tests on cubic metals, they gave up to 7% more in NiAl, and about twice as much in ReO₃.", "The mean free path isn't scaled to the converged plasma energy, and its convergence with the mesh for the Fermi surface wasn't checked. With an eighth of the points on the mesh for the Fermi surface, the resistivity comes out within 1%, and the wire's differs by under 1%. The full mesh's density of states is within 3% of the converged one. The phonons' own mesh wasn't refined.", "Spin fluctuations are left out, and if they are strong here they would add to the resistivity.", "In our tests on 19 superconductors, which were without spin–orbit coupling, λ in PBEsol missed the value inferred from experiment by a factor of 1.4 on average.", "It's in PBEsol since we don't run r²SCAN's linear response with spin–orbit coupling."], "caution": "Some of these results are doubtful; see the notes after them.", "values": {"resistivity_300K_microohm_cm": 67, "resistivity_rise_300K_percent_per_K": 0.34, "resistivity_77K_microohm_cm": 16, "resistivity_of_8nm_wire_along_best_of_three_axes_300K_microohm_cm": 100, "current_weighted_mean_free_path_300K_nm": 6.1, "drude_lifetime_300K_fs": 6.8, "electronic_thermal_conductivity_by_wiedemann_franz_300K_W_per_m_K": 11, "plasma_energy_eV": 3.3, "root_mean_square_fermi_speed_1e6_m_per_s": 0.37, "states_of_both_spins_at_fermi_level_per_eV_per_atom": 0.93, "electron_phonon_coupling_lambda": 0.47, "transport_electron_phonon_coupling": 0.68, "phonon_energy_below_which_half_of_the_transport_coupling_lies_meV": 4.3, "phonon_energy_below_which_half_of_the_resistivity_at_77K_lies_meV": 4.0}, "structure": {"cell": {"a": 3.977}, "sites": [["La", "1a", 0, 0, 0], ["Tl", "1b", 0.5, 0.5, 0.5]], "relaxed_in": "r²SCAN", "starting_structure": "a measured one from the Crystallography Open Database"}, "ground_state": {"method": "r²SCAN", "program": "dft", "energy_above_hull_meV_per_atom": 0, "magnetic_order": "none"}, "notes_on_the_results": {"notes": ["The values aren't for the structure given, but for the one to which it relaxes again in PBEsol without spin–orbit coupling, where its volume is 4.3% smaller.", "In μΩ cm, the resistivity is 1207 times the transport coupling, λ_tr, over the square of the plasma energy in eV, times 0.99 for how fully 300 K excites the phonons, and times 0.89 for the rest: the current favours the states that scatter least, and the bands change within kT of the Fermi level. The rise with temperature and the value at 77 K are by Ziman's formula, which at 77 K lay 10 to 80% above the full Boltzmann equation in our tests."]}, "run_times": {"this_property": ["PBEsol single point (2 atoms, 128 k-points): 4 s on 4 vCPUs (AMD EPYC).", "PBEsol relaxation, 2 runs (2 atoms): 7 s (1,458 k-points, 4 steps) and 8 s (3,456 k-points, 3 steps) on 4 vCPUs (AMD EPYC).", "PBEsol+SOC DFPT electron–phonon coupling with its ground state, Boltzmann resistivity and Eliashberg equations (2 atoms, 864 k-points, 32-point q-mesh, 23,328-point fine k- and q-mesh): 6.3 min on 16 vCPUs (AMD EPYC).", "Together these used 1.7 vCPU-hours."]}}